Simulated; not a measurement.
{"formula": "CoPd6Cu", "space_group": "C2/m", "property": "relaxed structure and formation energy", "method": {"name": "r²SCAN", "program": "dft", "known_error": "On magnetic metals in our tests, it missed measured formation enthalpies by 0.08 eV per atom and volumes by 2% on average. Its competing phases and elements may have used any of our builds. Put on one zero, their energies agreed within 0.13 meV per atom in nine of ten, but about one magnetic run in fifty ended in another state."}, "notes": ["A learned potential took the relaxation's first steps, and DFT finished it. No distortion of lower symmetry was looked for, except any that an order of spins or orbitals brings, so the crystal may be unstable against one.", "The hull is built from a list of measured and predicted phases of these elements, in the same method. Most of those were relaxed by a learned potential and then loosely by DFT, which in a few left the potential's cell as it was.", "In our tests the cohesive energies of 22 transition metals missed by 0.4 eV per atom on average, and a compound carries its elements' errors in proportion.", "The states at the Fermi level are averaged over about 0.1 eV.", "A label such as Pd1 counts that element's sites, in the structure's order.", "The formation energy is relative to ferromagnetic fcc Co (lower in r²SCAN than its usual form), fcc Pd (ferromagnetic in r²SCAN, unlike the real metal; the moments lower that metal by about 10 meV per Pd atom) and fcc Cu.", "Our list of phases has no other structure of this formula, so none was compared.", "r²SCAN puts the magnetic metals Cr, Fe and Co too low in energy beside many of their compounds, so one that has been made can seem unstable, most of all where that element is among its competing phases. In our tests, the formation energies of CoSb, Co₂P, Zr₂Co, HfCo₂, FeGe, FeSi and Cr₃Si lay about 0.1 to 0.2 eV per atom above measured ones, but those of Pt's alloys with Cr or Fe (CrPt₃, FePt, FePt₃ and Fe₃Pt) lay about as far below.", "r²SCAN can give a metal moments that are too large, or that the real one lacks, and can choose the wrong order."], "structure": {"cell": {"a": 8.601, "b": 3.831, "c": 7.716, "beta": 116.52}, "sites": [["Co", "2a", 0, 0, 0], ["Pd", "4i", 0.2466, 0, 0.8735], ["Pd", "4i", 0.2502, 0, 0.3752], ["Pd", "4i", 0.4996, 0, 0.7527], ["Cu", "2c", 0, 0, 0.5]], "relaxed_in": "r²SCAN", "before_relaxation": {"source": "a calculated one from the Alexandria database", "space_group": "C2/m", "cell": {"a": 8.685, "b": 3.876, "c": 7.772, "beta": 116.62}, "sites": [["Co", "2a", 0, 0, 0], ["Pd", "4i", 0.2496, 0, 0.8758], ["Pd", "4i", 0.2508, 0, 0.3747], ["Pd", "4i", 0.499, 0, 0.7534], ["Cu", "2c", 0, 0, 0.5]]}}, "values": {"formation_energy_eV_per_atom": -0.024, "energy_above_hull_meV_per_atom": 23, "cohesive_energy_eV_per_atom": 4.18, "band_gap_eV": 0.0, "states_at_fermi_level_per_eV_per_atom": 0.88, "unenhanced_sommerfeld_coefficient_mJ_per_K2_per_mol_of_atoms": 2.07, "density_g_per_cm3": 11.11, "volume_Å3_per_atom": 14.22, "magnetic_order": "ferromagnetic", "kind_of_order_is_decided_in_this_method": true, "net_moment_μB_per_formula_unit": 3.67, "dimensions_of_bonding": 3, "is_polar": false, "nearest_neighbours_Å": {"Co–Pd": 2.7, "Pd–Pd": 2.7, "Pd–Cu": 2.71}, "neighbours": {"Co": "12 Pd (6 at 2.70 and 6 at 2.73 Å) [cuboctahedron]", "Pd1": "8 Pd (2 at 2.70, 5 at 2.72 and 1 at 2.73 Å), 3 Co (1 at 2.70 and 2 at 2.73 Å) and 1 Cu at 2.71 Å [cuboctahedron]", "Pd2": "8 Pd (2 at 2.71, 4 at 2.72 and 2 at 2.74 Å), 3 Cu (2 at 2.71 and 1 at 2.72 Å) and 1 Co at 2.73 Å [cuboctahedron]", "Pd3": "8 Pd at 2.70 to 2.74 Å, 2 Co at 2.70 Å and 2 Cu at 2.73 Å [cuboctahedron]", "Cu": "12 Pd (6 at 2.71, 2 at 2.72 and 4 at 2.73 Å) [cuboctahedron]"}, "shortest_distances_of_other_pairs_Å": {"Co–Co": 3.83, "Cu–Cu": 3.83, "Co–Cu": 3.86}, "lowest_mixture_of_other_formulas": [{"formula": "CoPd8", "space_group": "I4/mmm", "share_of_atoms": 0.562, "formation_energy_eV_per_atom": -0.021, "structure_is_from": "OQMD"}, {"formula": "PdCu", "space_group": "Pm-3m", "share_of_atoms": 0.25, "formation_energy_eV_per_atom": -0.124, "structure_is_from": "the Materials Project"}, {"formula": "CoPd2", "space_group": "I4/mmm", "share_of_atoms": 0.188, "formation_energy_eV_per_atom": -0.025, "structure_is_from": "Alexandria"}], "energy_above_that_mixture_meV_per_atom": 23}, "run_times": {"relaxation_and_ground_state": ["The learned potential PET-OMat, first guess at the structure, which DFT may not use (8 atoms): 6 s on 4 vCPUs (AMD EPYC).", "r²SCAN single point, 5 runs (8 atoms): from 20 s (288 k-points, light settings) to 48 s (320 k-points, spin-polarised, light settings) on 4 vCPUs (Intel Xeon), summing to 2.9 min.", "r²SCAN single point, 11 runs (spin-polarised): from 12 s (8 atoms, 384 k-points, light settings) to 5.5 min (32 atoms, 96 k-points, light settings) on 16 vCPUs, summing to 14 min.", "r²SCAN relaxation, 4 runs (spin-polarised): from 54 s (8 atoms, 400 k-points, 5 steps) to 4.1 min (16 atoms, 648 k-points, 4 steps) on 16 vCPUs (Intel Xeon), summing to 7.4 min.", "r²SCAN single point with band energies (8 atoms, 1,296 k-points, bands at 546 k-points, spin-polarised): 34 s on 16 vCPUs (AMD EPYC).", "Together these used 6.2 vCPU-hours."]}}